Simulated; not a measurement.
{"formula": "PtS2", "space_group": "P-3m1", "property": "relaxed structure and ground state", "method": {"name": "r²SCAN", "program": "dft", "spin_orbit_shift_from": {"band gap": "r²SCAN+SOC", "formation energy": "r²SCAN+SOC"}, "in_general": "The crystal is relaxed with density functional theory in a plane-wave PAW code, using r²SCAN, a meta-GGA functional, with spin. DFT starts from a learned potential's guess (PET-MAD or PET-OMat) where that lies near the starting structure, and from the starting structure too where the guess goes far. A few collinear magnetic orders are tried wherever a moment survives, and the relaxation keeps the starting symmetry unless such an order lowers it. All this is at 0 K, for perfectly ordered crystals, without zero-point energy, spin–orbit coupling, a Hubbard U or long-range dispersion forces."}, "values": {"volume_Å3_per_atom": 20.41, "density_g_per_cm3": 7.03, "formation_energy_eV_per_atom": -0.45, "cohesive_energy_eV_per_atom": 4.31, "band_gap_eV": 1.24, "least_direct_gap_eV": 1.38, "formation_energy_with_spin_orbit_eV_per_atom": -0.454, "band_gap_with_spin_orbit_eV": 1.27, "magnetic_order": "none"}, "structure": {"cell": {"a": 3.548, "c": 5.617}, "sites": [["Pt", "1a", 0, 0, 0], ["S", "2d", "1/3", "2/3", 0.2196]], "relaxed_in": "r²SCAN", "starting_structure": "a measured one from the Crystallography Open Database", "before_relaxation": {"space_group": "P-3m1", "cell": {"a": 3.537, "c": 5.019}, "sites": [["Pt", "1a", 0, 0, 0], ["S", "2d", "1/3", "2/3", 0.25]]}}, "measured": ["Measured at an unlisted temperature: a = 3.537 Å and c = 5.019 Å (Zeitschrift für Physikalische Chemie, Abteilung B: Chemie der Elementarprozesse, Aufbau der Materie 2, 349, 1929; COD 1541044). Cells that old were often given in kX units, and so may be 0.2% too short. The relaxed volume is 12.6% larger. In the measured cell, the relaxed fractional coordinates put every atom within 0.16 Å of its measured place."], "notes_on_the_results": {"notes": ["Relaxed PtS₂: space group P-3m1, 3 atoms in the primitive cell, 20.41 Å³ per atom, 7.03 g/cm³", "Neighbours: Pt has 6 S at 2.39 Å [PtS₆ octahedron, angles 84 to 96°]. S has 3 Pt at 2.39 Å. The shortest Pt–Pt distance is 3.55 Å.", "The strongest bonds, judged by their lengths, form layers, and the shortest contact between those is S–S at 3.76 Å.", "Formation energy: −0.450 eV per atom, from fcc Pt (space group Fm-3m) and orthorhombic S₈ (space group Fddd).", "Cohesive energy: 4.31 eV per atom, from free atoms. The elements' own are Pt 5.68, S 2.95. The calculated values leave out spin–orbit coupling, which lowers the cohesive energy of this crystal by 0.19 eV per atom, to 4.12. That estimate combines the change in its formation energy with those in the elements' own cohesive energies.", "Magnetism: no moments survive from a start with parallel spins.", "Band gap (r²SCAN): 1.24 eV, indirect, from a point near k = (0, 0.18, 0.19) to a point near k = (0.01, 0.26, 0.32). At their nearest, the two edges' k-points lie 0.22 Å⁻¹ apart. The least direct gap is 1.38 eV, at a point near k = (0, 0.25, 0.28). Here k is in the reciprocal axes of the conventional cell.", "Band gap in r²SCAN, with spin–orbit coupling: 1.27 eV, against 1.24 eV without it. With it the least direct gap is 1.41 eV.", "In r²SCAN the coupling lowers the formation energy by 0.004 eV per atom, to −0.454."]}, "run_times": {"this_calculation": ["r²SCAN single point, 2 runs (3 atoms): 4 s (144 k-points) and 6 s (240 k-points, spin-polarised) on 4 vCPUs (Intel Xeon).", "r²SCAN relaxation, 2 runs (3 atoms): 17 s (240 k-points, 9 steps) and 24 s (756 k-points, 5 steps) on 4 vCPUs (Intel Xeon).", "r²SCAN single point with band energies, 3 runs (3 atoms, 196 k-points): from 5 s (bands at 61 k-points) to 8 s (bands at 119 k-points) on 4 vCPUs (Intel Xeon), summing to 18 s.", "r²SCAN+SOC single point with band energies (3 atoms, 144 k-points, bands at 13 k-points): 19 s on 4 vCPUs (Intel Xeon).", "Together these used 5.9 vCPU-minutes."]}}